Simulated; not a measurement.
{"formula": "Hf2V3W", "space_group": "R-3m", "property": "orbital make-up of the electronic states", "method": {"name": "r²SCAN, with Löwdin's projections of the states", "program": "our DFT code", "known_error": "In our tests on 61 crystals, our DFT code and VASP agreed within 0.05 eV on a centre and 1 point on a share nine times in ten, but another choice of orbitals often changes a share by 10 to 60% of itself, and typically moves a centre by 0.1 eV, or by 0.3 for an early metal's d and 0.7 for a metal's p."}, "notes": ["Our DFT code projects the states on free atoms' orbitals, made orthogonal by Löwdin's method, and our own script averages over energy, so counts and shares are approximate.", "A shell's centre is the mean energy of the middle 80% of its filled states, over all its element's atoms, and its marks are the means around their 10% and 90% points. Its count includes its share of the bonds, so a formally empty shell has one too.", "Energies are from the Fermi level, and states are counted down to −17 eV. A shell may have gaps between its marks, so its centre is a mean and needn't be a level. Weight in a distant band can pull a mark far out, and the centre too.", "Densities of states are of both spins, and are converged to about 5%, except beside narrow peaks and in dips. Those at the Fermi level are averaged over about 0.1 eV, so beside a steep edge they take in its tail.", "The rest of the states lies in shells that aren't named, such as most elements' outer s, or in no orbital, as between the atoms. Most metals' empty p shells aren't projected on, so their neighbours' counts and shares take in part of that weight.", "These states are calculated without spin–orbit coupling, which would split Hf 5d and W 5d."], "caution": "The crystal's structure or ground state is in some doubt; see the notes after the results.", "values": {"filled_shells": {"Hf 5d": {"electrons_per_atom": 3.1, "centre_eV": -1.3, "lower_mark_eV": -3.3, "upper_mark_eV": -0.2}, "V 3d": {"electrons_per_atom": 3.9, "centre_eV": -1.13, "lower_mark_eV": -3.0, "upper_mark_eV": -0.2}, "W 5d": {"electrons_per_atom": 5.3, "centre_eV": -1.82, "lower_mark_eV": -3.4, "upper_mark_eV": -0.6}}, "states_at_the_fermi_level_per_eV_per_atom": 1.49, "mean_states_per_eV_per_atom_in_ranges_from_the_fermi_level": {"−1.5 to 0 eV": 1.73, "−0.3 to 0 eV": 1.82, "0 to 0.3 eV": 1.17, "0 to 1.5 eV": 0.63}, "shares_at_the_fermi_level_percent": {"V 3d": 51, "Hf 5d": 29, "W 5d": 4, "the rest": 16}, "states_at_the_fermi_level_per_eV_per_atom_of_its_element": {"Hf 5d": 1.3, "V 3d": 1.52, "W 5d": 0.36}}, "structure": {"cell": {"a": 5.285, "c": 12.413}, "sites": [["Hf", "6c", 0, 0, 0.3744], ["V", "9d", 0.5, 0, 0.5], ["W", "3a", 0, 0, 0]], "relaxed_in": "r²SCAN", "starting_structure": "a calculated one from the Alexandria database"}, "ground_state": {"method": "r²SCAN", "program": "our DFT code", "energy_above_hull_meV_per_atom": 14, "magnetic_order": "ferrimagnetic", "kind_of_order_is_decided_in_this_method": false}, "notes_on_the_results": {"notes": ["Within 1.5 eV of the Fermi level the density of states, per eV and atom and averaged over about 0.1 eV, is highest (2.41) at −0.40 eV. It stays above half of that from −1.13 to +0.18 eV. Within 1.5 eV of the Fermi level it is lowest (0.31) at +0.45 eV.", "The remaining notes are on the crystal's structure and ground state.", "The magnetic order is undecided, since the lowest states are too close to rank with confidence. DFT often gives a metal weak moments that the real one lacks, so this one's may not be real."]}, "run_times": {"this_property": ["Our DFT code, r²SCAN single point with density of states (6 atoms, 8×8×8 k-mesh, 15×15×15 k-mesh for the density of states, spin-polarised): 74 s on 16 vCPUs (AMD EPYC)."]}}